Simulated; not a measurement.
{"fragment": "Ti(N(CH3)2)2Cl2", "formula": "TiC4H12N2Cl2", "face": "γ-TiAl(110)", "about": "Part of a network of reactions for the thermal atomic layer deposition of TiAl on itself. The slab was cut from the crystal at rev-vdW-DF2's lattice (a = 2.808, c = 4.064 Å), and is 8.4 Å thick, with its lowest 57% of atoms held and Al outermost. Its indices are those of the usual four-atom cell, whose a is √2 times that one. In rev-vdW-DF2 it had the lowest surface energy, by only 1 to 3%, of 8 endings of 5 low-index faces that aren't polar, each in its smallest cell, at chemical potentials midway between those of the film's equilibria with its two neighbouring solids. In rev-vdW-DF2's tests of this slab with Cl, CO and an adatom, a finer k-mesh than the energies' moved an energy of adsorption by up to 0.02 eV (1.3%), a wider cell (where the site was the same) by 0.02 eV (1.4%), and more held layers by 0.09 eV (6.0%), where the percentages are of those energies' mean size. The film is taken to be this form of the crystal, though it may grow in another, or be amorphous. The clean slab has no moment in rev-vdW-DF2, but r²SCAN+rVV10 has a magnetic state that is 5 meV an atom lower, which isn't used.", "method": "Plane-wave PAW DFT. rev-vdW-DF2 made the structures and vibrations, from starts that learned potentials proposed, and r²SCAN+rVV10, optB88-vdW and RPBE are single points on those structures. optB88-vdW is close kin to rev-vdW-DF2, so their agreement shows little, and RPBE has no dispersion, so it binds large fragments too weakly. A star marks what is adsorbed. Each fragment is alone in its cell on a clean face, where a film that grows is crowded and rough. Energies are electronic, with no zero-point energy unless they say so. The slab is Al48Ti36, with its lowest 48 atoms held, in a cell of 1.37 nm² by 25 Å, with a dipole correction. Its k-mesh is 2×2 shifted for structures and 3×3 for energies, which are extrapolated from a Gaussian smearing of 0.2 eV. Each energy had a search for lower electronic states. rev-vdW-DF2's also tested for a magnet, and the other methods have spin only where it found one. Free molecules and solids were relaxed in rev-vdW-DF2 too, in cells and meshes of their own, and each method has one cutoff for them and the slab. Atoms count as bonded within 1.22 times the sum of their covalent radii plus 0.1 Å, and hollows of different stacking aren't told apart. Wavenumbers are with the slab held still, so by the reduced mass the stretch of a bond to one of its atoms is too low, by up to about half where that atom is much the lighter.", "search": "The learned potential PET-MAD relaxed 112 starts, which were made by bringing the free molecule down onto the face, and as that could put its centre on the slab, 72 more that were docked. It then tried 96 changes to the lowest. Another learned potential relaxed 144 more starts. DFT relaxed 2 of the proposed structures.", "known_errors": ["Against 9 binding energies of H, O and small molecules on Ru, Rh and Ir, derived from measurements, the mean absolute error was 0.33 eV (29% of the mean size) in rev-vdW-DF2, 0.49 (43%) in r²SCAN+rVV10, 0.33 (29%) in optB88-vdW and 0.29 (25%) in RPBE. In rev-vdW-DF2, all of them were too strong. RPBE's error is mostly that of NH₃ and two alkanes, which it binds too weakly or not at all. In rev-vdW-DF2, 7 differences between them of over 0.2 eV (0.61 on average) were 25% off, and 100% had the right sign. So rev-vdW-DF2 missed our pass mark (0.2 eV and 25%, with differences under 50% off and 85% right in sign). Trends between faces are barely tested. No measured case had a halogen, a precursor or a large ligand, or was on Mo or a compound.", "In all 26 whole reactions that were checked against tabulated enthalpies (of metal halides, carbonyls and RuO₄), all four methods put the way from the gaseous precursor to the film too far uphill, by a mean 1.6 to 1.9 eV a molecule (47% to 57% of the mean size). Their spread doesn't show this error, and how it's shared among the steps is unknown.", "A random 75 early fragments were searched again, about three times as hard and from another seed. In rev-vdW-DF2 that found a state over 0.1 eV lower (3% of a mean formation energy) in 6 of them, by at most 0.8 eV. The larger ones among them had had about 50 to 65 starts on PET-MAD, where later ones have 112."], "adsorption_energy_eV": {"reaction": "Ti(N(CH3)2)2Cl2(g) → Ti(N(CH3)2)2Cl2*", "rev-vdW-DF2": -2.32, "r²SCAN+rVV10": -2.51, "optB88-vdW": -2.41, "RPBE": -0.43, "range": "2.08 eV, 108% of their mean size (0.19 eV without RPBE)", "signs": "agree"}, "formation_energy_eV": {"reaction": "Ti(solid) + 4 CH4(g) + 2 NH3(g) + 2 HCl(g) → Ti(N(CH3)2)2Cl2* + 6 H2(g)", "rev-vdW-DF2": -2.28, "r²SCAN+rVV10": -2.19, "optB88-vdW": -2.67, "RPBE": 0.61, "range": "3.28 eV, 169% of their mean size (0.48 eV without RPBE)", "signs": "differ, but only by RPBE's"}, "desorption": {"about": "Whole, by detailed balance with an ideal gas, assuming that every collision sticks with no barrier, on 15 sites a nm². It may react sooner. The adsorbate's atoms vibrate harmonically on a rigid slab, with imaginary modes and those under 50 cm⁻¹ raised to that, which understates the entropy of what is loosely bound.", "°C": [200, 300, 400], "rev-vdW-DF2_zero_point_change_on_adsorbing_eV": 0.09, "free_energy_of_adsorption_at_10_Pa_eV": {"rev-vdW-DF2": [-0.54, -0.18, 0.18], "r²SCAN+rVV10": [-0.72, -0.36, -0.01], "optB88-vdW": [-0.62, -0.26, 0.09]}, "log10_rate_constant_per_s": {"rev-vdW-DF2": [-2.0, 2.1, 5.0], "r²SCAN+rVV10": [-3.9, 0.5, 3.6], "optB88-vdW": [-2.9, 1.4, 4.4], "range": [1.9, 1.6, 1.4]}, "unbound_at_this_structure_or_too_weakly_bound_for_a_rate_in": ["RPBE"]}, "in_rev-vdW-DF2": {"bonded": "Ti to 4 Al and 1 Ti; N to 1 Al (×2); Cl to 1 Al (×2)", "bonds_to_the_slab_Å": {"Ti1–Ti(s)": [2.81], "Ti1–Al(s)": [2.88, 2.88, 2.95, 2.95], "N6–Al(s)": [1.96], "N15–Al(s)": [1.96], "Cl20–Al(s)": [2.44], "Cl21–Al(s)": [2.44]}, "own_bonds_Å": {"Ti1–N6": 2.29, "C2–N6": 1.48, "N6–C7": 1.48, "Ti1–N15": 2.29, "C11–N15": 1.48, "N15–C16": 1.48, "Ti1–Cl20": 2.39, "Ti1–Cl21": 2.39}, "bader_charge_e": -1.71, "bader_charges_e": {"Ti1": 1.3, "C2": 0.3, "N6": -1.35, "C7": 0.29, "C11": 0.29, "N15": -1.35, "C16": 0.3, "Cl20": -0.74, "Cl21": -0.74}, "work_function_eV": {"clean": 4.29, "with_it": 4.0}, "d_band_centre_of_the_bonded_atoms_when_clean_eV": 1.13, "largest_move_of_a_slab_atom_Å": 0.21, "wavenumbers_cm-1": "58 76 79 121 130 137 147 178 185 190 205 209 221 237 255 261 266 285 297 300 320 339 349 421 428 518 519 885 889 1011 1012 1066 1067 1092 1093 1122 1123 1195 1195 1383 1383 1412 1413 1419 1422 1436 1437 1442 1445 1451 1451 2863 2865 2891 2893 2925 2926 2944 2945 3022 3023 3026 3027", "poses_and_their_eV_above_it_on_the_structures_mesh": [["Ti to 4 Al and 1 Ti; N to 1 Al (×2); Cl to 1 Al (×2)", 0.0], ["Ti to 4 Al and 1 Ti; N to 1 Al (×2); Cl to 1 Al (×2)", 0.56]], "structure_Å": "Ti1 0.00 0.00 1.65; C2 2.92 -0.95 2.88; H3 3.67 -1.77 2.93; H4 3.40 -0.10 2.39; H5 2.66 -0.66 3.92; N6 1.72 -1.42 2.14; C7 1.36 -2.72 2.74; H8 2.24 -3.39 2.75; H9 1.02 -2.60 3.78; H10 0.56 -3.21 2.17; C11 -1.36 2.72 2.74; H12 -2.24 3.39 2.75; H13 -1.02 2.60 3.78; H14 -0.56 3.21 2.17; N15 -1.72 1.42 2.14; C16 -2.92 0.95 2.89; H17 -3.66 1.77 2.93; H18 -3.40 0.10 2.39; H19 -2.66 0.66 3.92; Cl20 -1.50 -1.68 2.45; Cl21 1.50 1.68 2.45; Ti(s) 0.00 0.00 -1.17; Al(s) -2.06 -1.44 0.09; Al(s) 2.05 -1.43 0.21; Al(s) -2.05 1.43 0.21; Al(s) 2.06 1.44 0.09"}, "run_times": ["a search for a fragment's poses with the learned potential PET-MAD (105 atoms): 1,780 s on 16 vCPUs (AMD EPYC).", "relaxations with a learned potential, and not DFT (105 atoms): 22 s on one shared H100.", "rev-vdW-DF2 relaxation of a slab, 3 runs (84 to 105 atoms): 24 to 184 s each on 16 vCPUs (AMD EPYC, Intel Xeon).", "rev-vdW-DF2 single point on a slab, with a search for lower electronic states, 3 runs (84 to 105 atoms): 22 to 1,317 s each on 16 vCPUs (AMD EPYC, Intel Xeon).", "r²SCAN+rVV10 single point on a slab, with a search for lower electronic states, 2 runs (84 to 105 atoms): 85 to 137 s each on 16 vCPUs (AMD EPYC).", "optB88-vdW single point on a slab, with a search for lower electronic states, 2 runs (84 to 105 atoms): 35 to 45 s each on 16 vCPUs (AMD EPYC).", "RPBE single point on a slab, with a search for lower electronic states, 2 runs (84 to 105 atoms): 26 to 43 s each on 16 vCPUs (AMD EPYC).", "rev-vdW-DF2 force constants of an adsorbate by finite differences in the DFT code, 4 runs (105 atoms): 438 to 858 s each on 16 vCPUs (AMD EPYC, Intel Xeon)."]}